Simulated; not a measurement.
{"formula": "Mo2CuAl5", "space_group": "P4/mmm", "property": "electric field gradients and quadrupole couplings", "method": {"name": "r²SCAN", "program": "dft", "known_error": "In our tests on 74 crystals, 83 quadrupole couplings of various elements lay typically 10% from the measured ones, and within 25% four times in five, though small ones can be far off."}, "notes": ["The gradients are for atoms at rest. Vzz is the tensor's principal value of largest size. A coupling is the size of eQVzz/h, for the isotope's tabulated quadrupole moment Q (Stone, IAEA, INDC(NDS)-0833, 2021). A site's number counts its element's sites in the structure's order."], "values": {"sites": {"Mo1": {"Vzz_1e21_V_per_m2": -17.0, "asymmetry": 0.0, "isotope": "95Mo", "quadrupole_coupling_size_MHz": 9.04, "highest_NQR_line_MHz": 2.71}, "Mo2": {"Vzz_1e21_V_per_m2": -9.42, "asymmetry": 0.0, "isotope": "95Mo", "quadrupole_coupling_size_MHz": 5.01, "highest_NQR_line_MHz": 1.5}, "Cu": {"Vzz_1e21_V_per_m2": 3.99, "asymmetry": 0.0, "Vzz_axis": "along c", "isotope": "63Cu", "quadrupole_coupling_size_MHz": 21.2, "highest_NQR_line_MHz": 10.6}, "Al1": {"Vzz_1e21_V_per_m2": 3.91, "asymmetry": 0.0, "isotope": "27Al", "quadrupole_coupling_size_MHz": 13.9, "highest_NQR_line_MHz": 4.16}, "Al2": {"Vzz_1e21_V_per_m2": -1.26, "asymmetry": 0.79, "isotope": "27Al", "quadrupole_coupling_size_MHz": 4.48, "highest_NQR_line_MHz": 1.23}}}, "structure": {"cell": {"a": 3.757, "c": 8.216}, "sites": [["Mo", "1a", 0, 0, 0], ["Mo", "1d", 0.5, 0.5, 0.5], ["Cu", "1b", 0, 0, 0.5], ["Al", "1c", 0.5, 0.5, 0], ["Al", "4i", 0, 0.5, 0.2622]], "relaxed_in": "r²SCAN", "starting_structure": "a calculated one from the Materials Project"}, "ground_state": {"method": "r²SCAN", "program": "dft", "energy_above_hull_meV_per_atom": 50, "magnetic_order": "none"}, "notes_on_the_results": {"notes": ["By Löwdin's projections, Cu's d orbitals hold 9.68 electrons, and dxy + dx²−y² − (dxz + dyz)/2 − dz² is −0.07, with z along the axis of Vzz. These counts move charge from anions to cations, so they compare only between sites with like neighbours, and to about 0.03 electron. A positive imbalance makes Vzz more positive, but uneven p orbitals, which aren't counted, often outweigh it.", "At Mo1, Mo2, Al1 and Al2, a coarser mesh of k-points may change the gradient by up to a quarter, or by 0.04 × 10²¹ V/m² where it is small.", "The remaining notes are on the crystal's structure and ground state.", "The crystal lies 50 meV per atom above another structure of this formula, one from our own calculations in space group P-4m2."]}, "run_times": {"this_property": ["r²SCAN single point with electric field gradients (8 atoms, 3,388 k-points): 11 s on 16 vCPUs (AMD EPYC).", "r²SCAN single point with electric field gradients (8 atoms, 1,568 k-points): 17 s on 4 vCPUs (AMD EPYC).", "r²SCAN single point (8 atoms, 726 k-points): 9 s on 4 vCPUs (AMD EPYC).", "Together these used 4.7 vCPU-minutes."]}}